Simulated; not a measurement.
{"step": "CH3C(CH2)NH2* → CH2C(CH2)NH2* + H*", "face": "δ-Ni₂Si(100)", "about": "Part of a network of reactions for the thermal atomic layer deposition of Ni2Si on itself. The slab was cut from the crystal at rev-vdW-DF2's lattice (a = 5.016, b = 3.715, c = 7.040 Å), and is 6.9 Å thick, with its lowest 44% of atoms held and Ni outermost. In rev-vdW-DF2 it had the lowest surface energy, by only 1 to 3%, of 57 endings of 9 low-index faces that aren't polar, each in its smallest cell, at chemical potentials midway between those of the film's equilibria with its two neighbouring solids. In rev-vdW-DF2's tests of this slab with Cl, CO and an adatom, a finer k-mesh than the energies' moved an energy of adsorption by up to 0.007 eV (0.5%), a wider cell (where the site was the same) by 0.009 eV (0.7%), and more held layers by 0.07 eV (5.0%), where the percentages are of those energies' mean size. The film is taken to be this form of the crystal, though it may grow in another, or be amorphous.", "method": "Plane-wave PAW DFT in our DFT code. rev-vdW-DF2 made the structures and vibrations, from starts that learned potentials proposed, and r²SCAN+rVV10, optB88-vdW and RPBE are single points on those structures. optB88-vdW is close kin to rev-vdW-DF2, so their agreement shows little, and RPBE has no dispersion, so it binds large fragments too weakly. A star marks what is adsorbed. Each fragment is alone in its cell on a clean face, where a film that grows is crowded and rough. Energies are electronic, with no zero-point energy unless they say so. The slab is Ni48Si24, with its lowest 32 atoms held, in a cell of 1.05 nm² by 22.5 Å, with a dipole correction. Its k-mesh is 2×2 shifted for structures and 3×3 for energies, which are extrapolated from a Gaussian smearing of 0.2 eV. Each energy had a search for lower electronic states. rev-vdW-DF2's also tested for a magnet, and the other methods have spin only where it found one. Wavenumbers are with the slab held still, so by the reduced mass the stretch of a bond to one of its atoms is too low, by up to about half where that atom is much the lighter. Reactants and products are each at their lowest found, and apart, from runs that aren't among those timed here. Free molecules and solids were relaxed in rev-vdW-DF2 too, in cells and meshes of their own, and each method has one cutoff for them and the slab. Atoms count as bonded within 1.22 times the sum of their covalent radii plus 0.1 Å, and hollows of different stacking aren't told apart.", "search": "The learned potential PET-MAD began 18 scans and 40 guesses with the bonds half made, and refined the lowest, which it also tried at 24 other places. Another learned potential climbed from 32 copies of the lowest tops. DFT tried 4 of the lowest paths, and a lower one may exist. Moves between sites and conformers are taken to be faster than the step. One calculator jumped between all these structures, which is the likely cause of any warning on its trajectory's energy.", "known_errors": ["Against 15 barriers of small molecules on Ru, Rh, Ir and NiAl, derived from measurements (three are those of functionals that match molecular beams, one of them RPBE), the mean absolute error was 0.41 eV (46% of the mean size) in rev-vdW-DF2, 0.50 (55%) in r²SCAN+rVV10, 0.35 (39%) in optB88-vdW and 0.16 (18%) in RPBE. On average rev-vdW-DF2 put the 7 from the gas 0.56 eV (77%) too low, the 5 splittings on the surface 0.29 eV (31%) too low and the 3 recombinations 0.28 eV (22%) too high. In rev-vdW-DF2, 29 differences between them of over 0.2 eV (0.87 on average) were 58% off, and 86% had the right sign. So rev-vdW-DF2 missed our pass mark (0.2 eV and 25%, with differences under 50% off and 85% right in sign). RPBE met it. Trends between faces are barely tested. No measured case had a halogen, a precursor or a large ligand, or was on Mo or a silicide.", "A random 162 steps were searched again on PET-MAD alone, about three times as hard and from another seed. In rev-vdW-DF2 its top was over 0.1 eV lower (about 14% of a typical barrier) in 24, and that much higher in 11. Only 10 of the lower ones were converged saddles that lead to the products, and those were at most 0.5 eV lower.", "As a test of the program alone, VASP made r²SCAN+rVV10 single points on the same structures for 1099 steps of smaller fragments without spin. Its barriers differed from our DFT code's by a mean 0.004 eV (0.6% of their mean size), and by at most 0.03."], "outcome": "The top is a saddle that was converged on DFT's forces, with a negative curvature along its mode. DFT relaxations from its two sides gave the structures before and after it. Those could stop at 0.05 eV/Å, so either may be a shelf and no true minimum.", "top_above_the_reactants_eV": {"rev-vdW-DF2": 0.94, "r²SCAN+rVV10": 0.96, "optB88-vdW": 1.0, "RPBE": 0.92, "range": "0.08 eV, 8% of their mean size (0.06 eV without RPBE)"}, "top_above_the_free_molecule_eV": {"rev-vdW-DF2": -0.95, "r²SCAN+rVV10": -1.17, "optB88-vdW": -0.86, "RPBE": 0.1, "range": "1.27 eV, 165% of their mean size (0.31 eV without RPBE)", "signs": "differ, but only by RPBE's"}, "reaction_energy_eV": {"rev-vdW-DF2": 0.25, "r²SCAN+rVV10": 0.24, "optB88-vdW": 0.33, "RPBE": 0.33, "range": "0.09 eV, 31% of their mean size (0.09 eV without RPBE)", "signs": "agree"}, "rates": {"about": "By transition-state theory, at kT/h over the highest in free energy of the top and the two sides, with no tunnelling, diffusion or count of equivalent paths. Where two fragments meet, a constant is per site, and is to be multiplied by both coverages. The adsorbate's atoms vibrate harmonically on a rigid slab, with imaginary modes and those under 50 cm⁻¹ raised to that, which understates the entropy of what is loosely bound.", "°C": [200, 300, 400], "forward": {"rev-vdW-DF2_zero_point_change_to_the_top_eV": -0.17, "rev-vdW-DF2_prefactor_over_the_top_at_300_°C_per_s": "1.3e+13", "log10_rate_constant_per_s": {"rev-vdW-DF2": [4.8, 6.3, 7.4], "r²SCAN+rVV10": [4.6, 6.2, 7.3], "optB88-vdW": [4.2, 5.8, 7.0], "RPBE": [5.0, 6.5, 7.5], "range": [0.8, 0.7, 0.5], "range_without_RPBE": [0.6, 0.5, 0.4]}}, "backward": {"rev-vdW-DF2_zero_point_change_to_the_top_eV": -0.02, "rev-vdW-DF2_prefactor_over_the_top_at_300_°C_per_s": "1.9e+13", "log10_rate_constant_per_s": {"rev-vdW-DF2": [6.0, 7.3, 8.3], "r²SCAN+rVV10": [5.7, 7.1, 8.0], "optB88-vdW": [6.3, 7.5, 8.4], "RPBE": [7.1, 8.2, 9.0], "range": [1.4, 1.1, 1.0], "range_without_RPBE": [0.6, 0.4, 0.4]}}, "from_the_gas": {"about": "Of an ideal gas that is trapped at every collision, and then either leaves or takes this step, on 15 sites a nm².", "collisions_per_site_and_s_at_10_Pa": [11000.0, 9700.0, 9000.0], "log10_chance_per_collision": {"rev-vdW-DF2": [0.0, 0.0, 0.0], "r²SCAN+rVV10": [0.0, 0.0, 0.0], "optB88-vdW": [0.0, 0.0, 0.0], "RPBE": [-5.3, -5.2, -5.1], "range": [5.3, 5.2, 5.1], "range_without_RPBE": [0.0, 0.0, 0.0]}}}, "in_rev-vdW-DF2": {"apart": {"CH3C(CH2)NH2*": "C to 1 Ni (×2); N to 1 Ni", "CH2C(CH2)NH2*": "C to 1 Ni (×3); N to 1 Ni", "H*": "H to 2 Ni"}, "along_the_path": {"before": {"eV_against_the_top_on_the_structures_mesh": -0.5, "parting_C5–H8_Å": 1.12, "bonded": "C to 1 Ni"}, "top": {"eV_against_the_top_on_the_structures_mesh": 0.0, "parting_C5–H8_Å": 1.56, "bonded": "C to 1 Ni (×2); H to 1 Ni"}, "after": {"eV_against_the_top_on_the_structures_mesh": -0.5, "parting_C5–H8_Å": 2.55, "bonded": "C to 1 Ni (×2); H to 2 Ni"}}, "at_the_top": {"bonds_to_the_slab_Å": {"C1–Ni(s)": [2.04], "C5–Ni(s)": [2.12], "H8–Ni(s)": [1.52]}, "own_bonds_Å": {"C1–C4": 1.43, "C4–C5": 1.47, "C4–N9": 1.35}, "bader_charge_e": -0.01, "bader_charges_e": {"C1": -0.15, "C4": 0.48, "C5": -0.14, "N9": -1.11}, "work_function_eV": {"clean": 4.95, "with_it": 4.23}, "d_band_centre_of_the_bonded_atoms_when_clean_eV": -1.33, "largest_move_of_a_slab_atom_Å": 0.31, "wavenumbers_cm-1": "962i 72 91 108 167 326 339 399 417 450 519 576 654 677 764 856 866 1007 1041 1051 1115 1339 1403 1425 1459 1602 1827 2977 2994 3037 3070 3397 3498", "structure_Å": "C1 0.00 0.00 2.05; H2 -1.01 0.15 2.47; H3 0.71 0.77 2.36; C4 0.51 -1.33 2.14; C5 1.95 -1.63 2.14; H6 2.20 -2.63 2.50; H7 2.49 -0.88 2.73; H8 2.91 -1.05 1.05; N9 -0.35 -2.37 2.30; H10 -1.33 -2.23 2.09; H11 -0.01 -3.32 2.11; Ni(s) -0.29 0.34 0.07; Ni(s) 2.29 -2.04 0.09"}}, "notes": ["No barrier was sought between the gas and its adsorbed state."], "run_times": ["a search for a fragment's poses with the learned potential PET-MAD (83 atoms): 870 s on 16 vCPUs (Intel Xeon).", "a search for a step's saddles with the learned potential PET-MAD (83 atoms): 851 s on 16 vCPUs (AMD EPYC).", "rev-vdW-DF2 search for a saddle and its ends in our DFT code, with the learned potential PET-MAD choosing the steps, 2 runs (83 atoms): 424 to 604 s each on 16 vCPUs (AMD EPYC, Intel Xeon).", "rev-vdW-DF2 relaxation of a slab in our DFT code (72 atoms): 23 s on 16 vCPUs (AMD EPYC).", "rev-vdW-DF2 single point on a slab in our DFT code, with a search for lower electronic states, 3 runs (72 to 83 atoms): 21 to 223 s each on 16 vCPUs (AMD EPYC).", "r²SCAN+rVV10 single point on a slab in our DFT code, with a search for lower electronic states, 2 runs (72 to 83 atoms): 89 to 125 s each on 16 vCPUs (AMD EPYC).", "optB88-vdW single point on a slab in our DFT code, with a search for lower electronic states, 2 runs (72 to 83 atoms): 32 to 49 s each on 16 vCPUs (AMD EPYC).", "RPBE single point on a slab in our DFT code, with a search for lower electronic states, 2 runs (72 to 83 atoms): 26 to 57 s each on 16 vCPUs (AMD EPYC).", "searches for saddles and their ends with a learned potential, and not DFT (83 atoms): 18 s on one shared H100.", "rev-vdW-DF2 force constants of an adsorbate by finite differences in our DFT code, 2 runs (83 atoms): 408 to 426 s each on 16 vCPUs (AMD EPYC)."]}